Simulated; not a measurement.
{"formula": "C16H20N2O", "space_group": "C2", "property": "electric field gradients and quadrupole couplings", "method": {"name": "r²SCAN+rVV10", "program": "dft", "known_error": "In our tests on 74 crystals, 83 quadrupole couplings of various elements lay typically 10% from the measured ones, and within 25% four times in five, though small ones can be far off."}, "notes": ["The gradients are for atoms at rest. Vzz is the tensor's principal value of largest size. A coupling is the size of eQVzz/h, for the isotope's tabulated quadrupole moment Q (Stone, IAEA, INDC(NDS)-0833, 2021). A site's number counts its element's sites in the structure's order.", "Our tests had no ²H, and no ¹⁴N in a molecule. Where water or a CH₃, NH₃ or NH₄ group turns, a measured coupling is an average, and can be far smaller.", "The remaining notes are on the crystal's structure and ground state.", "In a crystal of molecules, the gap in r²SCAN+rVV10 was typically 35 to 45% narrower than by G₀W₀ in our tests."], "caution": "Some of these results are doubtful; see the notes after them.", "values": {"sites": {"C1": {"Vzz_1e21_V_per_m2": 1.17, "asymmetry": 0.23}, "C2": {"Vzz_1e21_V_per_m2": -1.96, "asymmetry": 0.8}, "C3": {"Vzz_1e21_V_per_m2": 1.48, "asymmetry": 0.2}, "C4": {"Vzz_1e21_V_per_m2": -2.09, "asymmetry": 0.52}, "C5": {"Vzz_1e21_V_per_m2": 0.61, "asymmetry": 0.26}, "C6": {"Vzz_1e21_V_per_m2": -0.78, "asymmetry": 0.48}, "C7": {"Vzz_1e21_V_per_m2": 2.79, "asymmetry": 0.31}, "C8": {"Vzz_1e21_V_per_m2": 0.63, "asymmetry": 0.53}, "C9": {"Vzz_1e21_V_per_m2": 2.91, "asymmetry": 0.1}, "C10": {"Vzz_1e21_V_per_m2": -0.84, "asymmetry": 0.61}, "C11": {"Vzz_1e21_V_per_m2": 2.96, "asymmetry": 0.11}, "C12": {"Vzz_1e21_V_per_m2": 2.86, "asymmetry": 0.1}, "C13": {"Vzz_1e21_V_per_m2": 3.69, "asymmetry": 0.44}, "C14": {"Vzz_1e21_V_per_m2": 2.87, "asymmetry": 0.48}, "C15": {"Vzz_1e21_V_per_m2": 2.71, "asymmetry": 0.42}, "C16": {"Vzz_1e21_V_per_m2": 3.03, "asymmetry": 0.09}, "H1": {"Vzz_1e21_V_per_m2": 3.06, "asymmetry": 0.1, "isotope": "2H", "quadrupole_coupling_size_MHz": 0.212, "highest_NQR_line_MHz": 0.164}, "H2": {"Vzz_1e21_V_per_m2": 3.05, "asymmetry": 0.07, "isotope": "2H", "quadrupole_coupling_size_MHz": 0.211, "highest_NQR_line_MHz": 0.162}, "H3": {"Vzz_1e21_V_per_m2": 2.83, "asymmetry": 0.03, "isotope": "2H", "quadrupole_coupling_size_MHz": 0.196, "highest_NQR_line_MHz": 0.148}, "H4": {"Vzz_1e21_V_per_m2": 2.79, "asymmetry": 0.03, "isotope": "2H", "quadrupole_coupling_size_MHz": 0.193, "highest_NQR_line_MHz": 0.146}, "H5": {"Vzz_1e21_V_per_m2": 3.0, "asymmetry": 0.06, "isotope": "2H", "quadrupole_coupling_size_MHz": 0.208, "highest_NQR_line_MHz": 0.159}, "H6": {"Vzz_1e21_V_per_m2": 3.63, "asymmetry": 0.15, "isotope": "2H", "quadrupole_coupling_size_MHz": 0.251, "highest_NQR_line_MHz": 0.197}, "H7": {"Vzz_1e21_V_per_m2": 2.93, "asymmetry": 0.06, "isotope": "2H", "quadrupole_coupling_size_MHz": 0.203, "highest_NQR_line_MHz": 0.155}, "H8": {"Vzz_1e21_V_per_m2": 2.79, "asymmetry": 0.03, "isotope": "2H", "quadrupole_coupling_size_MHz": 0.193, "highest_NQR_line_MHz": 0.146}, "H9": {"Vzz_1e21_V_per_m2": 2.67, "asymmetry": 0.02, "isotope": "2H", "quadrupole_coupling_size_MHz": 0.185, "highest_NQR_line_MHz": 0.14}, "H10": {"Vzz_1e21_V_per_m2": 2.8, "asymmetry": 0.02, "isotope": "2H", "quadrupole_coupling_size_MHz": 0.194, "highest_NQR_line_MHz": 0.146}, "H11": {"Vzz_1e21_V_per_m2": 2.79, "asymmetry": 0.02, "isotope": "2H", "quadrupole_coupling_size_MHz": 0.193, "highest_NQR_line_MHz": 0.146}, "H12": {"Vzz_1e21_V_per_m2": 2.82, "asymmetry": 0.02, "isotope": "2H", "quadrupole_coupling_size_MHz": 0.195, "highest_NQR_line_MHz": 0.147}, "H13": {"Vzz_1e21_V_per_m2": 2.81, "asymmetry": 0.06, "isotope": "2H", "quadrupole_coupling_size_MHz": 0.195, "highest_NQR_line_MHz": 0.149}, "H14": {"Vzz_1e21_V_per_m2": 2.87, "asymmetry": 0.06, "isotope": "2H", "quadrupole_coupling_size_MHz": 0.198, "highest_NQR_line_MHz": 0.152}, "H15": {"Vzz_1e21_V_per_m2": 2.86, "asymmetry": 0.06, "isotope": "2H", "quadrupole_coupling_size_MHz": 0.198, "highest_NQR_line_MHz": 0.151}, "H16": {"Vzz_1e21_V_per_m2": 2.67, "asymmetry": 0.04, "isotope": "2H", "quadrupole_coupling_size_MHz": 0.185, "highest_NQR_line_MHz": 0.14}, "H17": {"Vzz_1e21_V_per_m2": 2.7, "asymmetry": 0.03, "isotope": "2H", "quadrupole_coupling_size_MHz": 0.186, "highest_NQR_line_MHz": 0.141}, "H18": {"Vzz_1e21_V_per_m2": 2.86, "asymmetry": 0.05, "isotope": "2H", "quadrupole_coupling_size_MHz": 0.198, "highest_NQR_line_MHz": 0.151}, "H19": {"Vzz_1e21_V_per_m2": 3.05, "asymmetry": 0.2, "isotope": "2H", "quadrupole_coupling_size_MHz": 0.21, "highest_NQR_line_MHz": 0.168}, "H20": {"Vzz_1e21_V_per_m2": 2.59, "asymmetry": 0.04, "isotope": "2H", "quadrupole_coupling_size_MHz": 0.179, "highest_NQR_line_MHz": 0.136}, "O": {"Vzz_1e21_V_per_m2": -14.0, "asymmetry": 0.46, "isotope": "17O", "quadrupole_coupling_size_MHz": 8.7, "highest_NQR_line_MHz": 2.51}, "N1": {"Vzz_1e21_V_per_m2": -5.46, "asymmetry": 0.07, "Vzz_axis": "at 89° to the line to its nearest atom, an H", "isotope": "14N", "quadrupole_coupling_size_MHz": 2.7, "highest_NQR_line_MHz": 2.07}, "N2": {"Vzz_1e21_V_per_m2": -6.56, "asymmetry": 0.41, "Vzz_axis": "at 85° to the line to its nearest atom, an H", "isotope": "14N", "quadrupole_coupling_size_MHz": 3.24, "highest_NQR_line_MHz": 2.76}}}, "structure": {"cell": {"a": 19.794, "b": 4.815, "c": 16.442, "beta": 117.28}, "sites": [["C", "4c", 0.0014, 0.0129, 0.2569], ["C", "4c", -0.0036, 0.7644, 0.1384], ["C", "4c", 0.0315, 1, 0.84], ["C", "4c", 0.0482, 0.785, 0.2919], ["C", "4c", 0.0672, 0.7913, 0.4531], ["C", "4c", 0.099, 0.7014, 0.3886], ["C", "4c", 0.1311, 0.2978, 0.0716], ["C", "4c", 0.1474, 0.2751, 0.6961], ["C", "4c", 0.1609, 0.1021, 0.141], ["C", "4c", 0.1794, 0.8221, 0.4211], ["C", "4c", 0.1783, 0.4356, 0.0428], ["C", "4c", 0.2146, 0.6761, 0.8462], ["C", "4c", 0.2145, 0.7111, 0.3634], ["C", "4c", 0.2327, 0.3227, 0.7415], ["C", "4c", 0.2385, 0.039, 0.1832], ["C", "4c", 0.2446, 0.8737, 0.9158], ["H", "4c", 0.0141, 0.6781, 0.9268], ["H", "4c", 0.008, 0.1715, 0.7031], ["H", "4c", 0.0106, 0.7046, 0.4318], ["H", "4c", 0.0626, 0.0175, 0.4546], ["H", "4c", 0.0712, 0.145, 0.8884], ["H", "4c", 0.0725, 0.457, 0.2242], ["H", "4c", 0.0705, 0.3406, 0.0394], ["H", "4c", 0.1046, 0.7223, 0.5228], ["H", "4c", 0.1045, 0.4746, 0.3909], ["H", "4c", 0.1301, 0.197, 0.746], ["H", "4c", 0.1161, 0.4665, 0.6661], ["H", "4c", 0.1321, 0.1198, 0.6422], ["H", "4c", 0.1236, -0.004, 0.1629], ["H", "4c", 0.1553, 0.5899, 0.9889], ["H", "4c", 0.1541, 0.6332, 0.8149], ["H", "4c", 0.1762, 0.0487, 0.4176], ["H", "4c", 0.2151, 0.7629, 0.4924], ["H", "4c", 0.2075, 0.9809, 0.9376], ["H", "4c", 0.2346, 0.1044, 0.3347], ["H", "4c", 0.2605, 0.125, 0.771], ["O", "4c", 0.2158, 0.4574, 0.3508], ["N", "4c", 0.045, 0.6382, 0.2188], ["N", "4c", 0.241, 0.8987, 0.3253]], "relaxed_in": "r²SCAN+rVV10", "starting_structure": "a measured one from the Crystallography Open Database"}, "ground_state": {"method": "r²SCAN+rVV10", "program": "dft", "energy_above_hull_meV_per_atom": 127, "magnetic_order": "none"}, "notes_on_the_results": {"notes": ["By Löwdin's projections, N1's p orbital along the axis of Vzz holds 1.53 electrons, and the two across it 1.24 each on average; N2's p orbital along the axis of Vzz holds 1.58 electrons, and the two across it 1.24 each on average. These counts move charge from anions to cations, so they compare only between sites with like neighbours, and to about 0.03 electron. In our tests such counts followed large changes of a gradient, but not always those of about 10%.", "Where the asymmetry is near 1, Vzz's sign and axis say little.", "The remaining notes are on the crystal's structure and ground state.", "The crystal's relaxation moved far from the starting structure.", "Its volume ends 6% smaller than in the measured structure from which it began. The calculation leaves out thermal and zero-point expansion."]}, "run_times": {"this_property": ["r²SCAN+rVV10 single point with electric field gradients (78 atoms, 54 k-points): 88 s on 16 vCPUs (Intel Xeon).", "r²SCAN+rVV10 single point (78 atoms, 54 k-points): 55 s on 16 vCPUs (Intel Xeon).", "Together these used 38 vCPU-minutes."]}}